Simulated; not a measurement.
{"formula": "Sc4SiTe2Se", "space_group": "P2/m", "property": "Bader charges", "method": {"name": "r²SCAN, with Bader's analysis of the density", "program": "our DFT code", "known_error": "In our tests on over 100 crystals, our DFT code's and VASP's mean charges of an element differed by 0.01 e in the median, and by about 0.3 e at most, in perchlorates, where our DFT code's match a calculation with all the electrons."}, "notes": ["A Bader charge is not an oxidation state: in a salt it's usually smaller, and in an alloy it also counts how the atoms share the space.", "Our own script averages the atoms' charges, and gives any maximum of the density on a bond between two like atoms of a non-metal or metalloid to those atoms.", "Electrons between the atoms, as in an electride, count as an atom's unless the density has a maximum there.", "The values leave out spin–orbit coupling."], "values": {"mean_charges_e": {"Sc": 1.58, "Si": -2.09, "Te": -1.34, "Se": -1.54}, "mean_basin_volumes_Å3": {"Sc": 12.0, "Si": 31.5, "Te": 37.0, "Se": 30.3}}, "structure": {"cell": {"a": 6.919, "b": 3.982, "c": 7.053, "beta": 108.96}, "sites": [["Sc", "2m", 0.2485, 0, 0.7843], ["Sc", "2n", 0.2281, 0.5, 0.2146], ["Si", "1a", 0, 0, 0], ["Te", "1f", 0, 0.5, 0.5], ["Te", "1g", 0.5, 0, 0.5], ["Se", "1e", 0.5, 0.5, 0]], "relaxed_in": "r²SCAN", "starting_structure": "a calculated one from the Alexandria database"}, "ground_state": {"method": "r²SCAN", "program": "our DFT code", "energy_above_hull_meV_per_atom": 5, "magnetic_order": "none"}, "run_times": {"this_property": ["Our DFT code, r²SCAN single point with Bader charges (8 atoms, 480 k-points): 13 s on 16 vCPUs (AMD EPYC)."]}}